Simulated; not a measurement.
{"formula": "CsCaI3", "space_group": "Pnma", "property": "surface energy and band edges", "of": {"face": "(0 1 0)", "termination": "half a plane of CsI, with I at 2.68 Å beneath it as cut"}, "method": {"name": "r²SCAN+rVV10 on a slab, with HSE06 for the band edges that are marked so", "program": "dft", "known_error": "In our tests on ten faces, ionisation energies were on average 0.4 eV off in HSE06 and 0.8 in r²SCAN, and up to 1.1 and 1.7 too low (MgO), and seven faces' affinities 0.3 and 0.4 eV off on average, and up to 0.9 and 1.2; the surface energy is untested."}, "notes": ["The band edges are the crystal's own, and leave out the face's states in the gap.", "The cut leaves half of one plane on each side, and a face that ends in a whole plane can have very different values.", "The cut breaks 11.0 Cs–I (3.83 to 4.12 Å) and 2.7 Ca–I (3.10 Å) bonds per nm², for the two new faces together.", "The slab is bare and stoichiometric. A learned potential (PET-OMat) chose its cut and starting positions, from which r²SCAN+rVV10 relaxed it, with its middle held. A reconstruction may have been missed.", "The remaining notes are on the crystal's structure and ground state.", "The gap of a halide in r²SCAN+rVV10 is typically 25 to 35% too narrow, by our tests.", "With spin–orbit coupling a gap in r²SCAN+rVV10 is usually too narrow, so it needn't be nearer the real one than the gap without."], "caution": "The crystal's structure or ground state is in some doubt; see the notes after the results.", "values": {"surface_energy_J_per_m2": 0.33, "ionisation_energy_eV": 5.96, "electron_affinity_eV": 1.54, "ionisation_energy_hse06_eV": 6.33, "electron_affinity_hse06_eV": 1.21, "gap_at_face_eV": 3.99, "filled_surface_states_above_valence_top_eV": 0.42, "tensile_surface_stress_averaged_over_directions_N_per_m": 0.1, "outer_atoms_move_out_from_slab_middle_A": {"Cs": -0.25, "I": 0.1}}, "structure": {"cell": {"a": 8.679, "b": 12.232, "c": 8.396}, "sites": [["Cs", "4c", 0.0621, 0.25, 0.4795], ["Ca", "4a", 0, 0, 0], ["I", "4c", 0.5009, 0.25, 0.5619], ["I", "8d", 0.2012, 0.5307, 0.6986]], "relaxed_in": "r²SCAN+rVV10", "starting_structure": "a calculated one from the Materials Cloud three-dimensional crystals database, as copied in the data set Massive Atomic Diversity", "slab": {"atoms": 40, "thickness_A": 24.5, "surface_cell": {"a": 8.4, "b": 8.68, "gamma": 90.0}}}, "ground_state": {"method": "r²SCAN+rVV10", "program": "dft", "energy_above_hull_meV_per_atom": 15, "magnetic_order": "none"}, "notes_on_the_results": {"notes": ["The values leave out spin–orbit coupling, which takes the crystal's gap from 4.41 to 4.14 eV, and can move both band edges.", "Another cut of this face gives 0.24 J/m², as the mean of its two sides.", "The remaining notes are on the crystal's structure and ground state.", "The crystal lies 15 meV per atom above another structure of this formula, one from the Materials Project in space group Pnma too but with its atoms arranged differently.", "The ground state's band edges weren't searched for again with spin–orbit coupling, so its gap with that may be too wide."]}, "run_times": {"this_property": ["The learned potential PET-OMat, first guess at the structure, which DFT may not use (20 atoms): 10 s on 4 vCPUs (Intel Xeon).", "The learned potential PET-OMat, screening and relaxations of candidate slabs, 4 runs (at most 128 atoms): from 33 s (1 face) to 5.5 min (12 faces) on 16 vCPUs (Intel Xeon), summing to 8.3 min.", "r²SCAN+rVV10 single point, 9 runs (cell with vacuum): from 17 s (40 atoms, 9 k-points) to 71 s (60 atoms, 6 k-points) on 16 vCPUs, summing to 7.0 min.", "r²SCAN+rVV10 single point, 7 runs: from 37 s (20 atoms, 18 k-points) to 4.0 min (40 atoms, 2 k-points, cell with vacuum) on 4 vCPUs (Intel Xeon), summing to 13 min.", "r²SCAN+rVV10 relaxation in a fixed cell, 8 runs (4 k-points, cell with vacuum): from 10 s (20 atoms, 5 steps) to 90 s (60 atoms, 5 steps) on 16 vCPUs, summing to 6.5 min.", "r²SCAN+rVV10 single point with band energies, 4 runs (cell with vacuum): from 2.2 min (40 atoms, 9 k-points, bands at 16 k-points) to 5.9 min (60 atoms, 6 k-points, bands at 14 k-points) on 16 vCPUs (Intel Xeon), summing to 16 min.", "r²SCAN+rVV10 single point with band energies (20 atoms, 8 k-points, bands at 1 k-point): 29 s on 4 vCPUs (Intel Xeon).", "HSE06 single point with band energies (20 atoms, 8 k-points, bands at 1 k-point): 30 s on 32 vCPUs (Intel Xeon).", "HSE06 single point, 4 runs (cell with vacuum): from 61 s to 2.6 min (both of those: 20 atoms, 4 k-points) on 16 vCPUs (Intel Xeon), summing to 7.2 min.", "Together these used 13 vCPU-hours.", "These runs were for 4 cuts of its faces together."]}}